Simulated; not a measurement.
{"formula": "LaCoP", "space_group": "I4_1md", "property": "magnetic ordering temperature, exchange couplings and magnons", "method": {"name": "r²SCAN linear response, with a classical Monte Carlo", "program": "The DFT code and UppASD 6.0.2"}, "notes": ["The spins are turned slightly, with all the electrons free to relax, and the energy is mapped on E = −Σ J e·e over pairs of unit vectors, so a positive J favours parallel spins.", "The model leaves out anisotropy, which can hold a collinear order against a small gain.", "The Curie–Weiss temperature is much rougher than an ordering temperature, and can have the wrong sign where couplings compete.", "A coupling's neighbours are the number of such pairs that an atom of its first site has, on average.", "The remaining notes are on the crystal's structure and ground state.", "r²SCAN puts the magnetic metals Cr, Fe and Co too low in energy beside many of their compounds, so one that has been made can seem unstable, most of all where that element is among its competing phases.", "r²SCAN can give a metal moments that are too large, or that the real one lacks, and can choose the wrong order."], "caution": "Some of these results are doubtful; see the notes after them.", "structure": {"cell": {"a": 4.084, "c": 14.12}, "sites": [["La", "4a", 0, 0, 0], ["Co", "4a", 0, 0, 0.4174], ["P", "4a", 0, 0, 0.5804]], "relaxed_in": "r²SCAN", "starting_structure": "a calculated one from the Alexandria database"}, "values": {"curie_temperature_K": null, "mean_field_temperature_K": null, "curie_weiss_temperature_K": 369, "model_keeps_the_order": false, "magnon_bandwidth_meV": null, "mean_spins_with_what_they_induce_μB": {"Co": 1.01}, "chief_couplings": [{"pair": "Co–Co", "distance_Å": 4.08, "neighbours": 2, "J_meV": 31.0}, {"pair": "Co–Co", "distance_Å": 4.08, "neighbours": 4, "J_meV": 13.8}, {"pair": "Co–Co", "distance_Å": 4.08, "neighbours": 2, "J_meV": -7.6}, {"pair": "Co–Co", "distance_Å": 5.77, "neighbours": 4, "J_meV": -2.7}, {"pair": "Co–Co", "distance_Å": 5.77, "neighbours": 8, "J_meV": -0.8}, {"pair": "Co–Co", "distance_Å": 8.17, "neighbours": 2, "J_meV": 4.3}, {"pair": "Co–Co", "distance_Å": 8.17, "neighbours": 10, "J_meV": 0.2}]}, "ground_state": {"method": "r²SCAN", "program": "dft", "energy_above_hull_meV_per_atom": 195, "magnetic_order": "ferromagnetic"}, "notes_on_the_results": {"notes": ["In this calculation it is a metal. The moment on La (0.29 μB) counts as induced, and not as a spin. Induced moments are by Hirshfeld's partitioning.", "All of one atom's couplings add up to: Co +95.5 meV. The model fades them out between 12 and 24 Å, and each sum is of the faded ones, though the chief couplings are given whole.", "Cooled in UppASD, the model ends in a spiral or canted state, 3.3 meV per spin below this order. That gain is 6.5% of the cooled state's energy. In that state the Co–Co pairs at 4.08 Å that are parallel in this order have a mean cosine of +0.08, and the Co–Co pairs at 5.77 Å that are parallel in this order have a mean cosine of −0.44.", "In a classical Monte Carlo (UppASD) the cooled state orders at 169 K, against 397 K in mean field. Since that state isn't the collinear order that was calculated, neither of its temperatures is given as a value. Couplings from small turns may not hold so far from the calculated order, so they suggest only that turning some spins would lower it. Moments this small change their size as they turn, which the model leaves out, so the temperatures may be wrong by a factor of two or more.", "The response is on a k-mesh of 864 points, with a smearing of 0.1 eV.", "A metal's distant couplings converge slowly. In our test on 142 metals of up to 16 atoms, by the force theorem, a k-mesh 1.5 times as fine, with the couplings faded out by 36 Å, changed the mean-field temperature by a median 1%. It changed those stiffnesses and magnon speeds that we would give as values by a median 3%, and one in ten by over 14%, and it reversed the order's stability against small turns in 9 of the metals."]}, "run_times": {"this_property": ["r²SCAN single point (6 atoms, 147 k-points, spin-polarised, light settings): 5 s on 4 vCPUs (AMD EPYC).", "r²SCAN single point with exchange couplings (6 atoms, 864 k-points, spin-polarised): 8.7 min on 8 vCPUs (Intel Xeon).", "UppASD, classical Heisenberg Monte Carlo temperature scan with the model's ground state (2 spins and 962 couplings per cell, supercells of some thousands of spins): 5.5 min on 2 vCPUs (Intel Xeon).", "Together these used 81 vCPU-minutes."]}}